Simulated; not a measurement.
{"formula": "Li2CuW2O8", "space_group": "P-1", "property": "surface energy and band edges", "of": {"face": "(2 -1 0)", "termination": "O (out of CuO4), with Li (out of LiO2) at 0.41 Å, 2 O (out of LiO2) at 1.45 Å, W at 1.69 Å, CuO3 (out of CuO4) at 1.84 Å and W at 2.02 Å beneath it as cut"}, "method": {"name": "r²SCAN on a slab, with HSE06 for the band edges that are marked so", "program": "dft", "known_error": "Magnets with a gap are untested, and on ten faces of other crystals ionisation energies were on average 0.8 eV too low in r²SCAN and 0.4 eV off in HSE06, and up to 1.7 and 1.1 too low."}, "notes": ["The slab was started in the crystal's magnetic order, and no other was tried at the face.", "The band edges are the crystal's own, and leave out the face's states in the gap.", "The moments are sizes, for each element's outermost atoms, however deep those lie. Each is within a sphere whose radius is about 0.4 of its atom's shortest bond, so a change in that bond at the face changes the value by that alone.", "The cut isn't flat, but goes round some atoms.", "The cut breaks 13.0 Li–O (2.01 to 2.17 Å), 5.2 Cu–O (1.97 to 2.51 Å) and 5.2 W–O (2.03 to 2.31 Å) bonds per nm², besides 7.8 Li–O (2.65 Å) contacts, for the two new faces together.", "The slab's atoms weren't shaken in DFT, so any distortion that orders the orbitals at the face may have been missed. In our tests with a U on six faces whose ions have a choice of orbitals, shaking lowered two surface energies, by 12 and 23%.", "The slab is bare and stoichiometric. A learned potential (PET-OMat) chose its cut and starting positions, from which r²SCAN relaxed it, with its middle held. A reconstruction may have been missed.", "The values leave out spin–orbit coupling.", "The remaining notes are on the crystal's structure and ground state.", "r²SCAN can choose the wrong magnetic order, or give one to a crystal that really has none."], "caution": "Some of these results are doubtful; see the notes after them.", "structure": {"cell": {"a": 4.992, "b": 5.451, "c": 5.873, "alpha": 71.35, "beta": 85.11, "gamma": 66.62}, "sites": [["Li", "2i", 0.4394, 0.0782, 0.2272], ["Cu", "1a", 0, 0, 0], ["W", "2i", 0.2243, 0.5395, 0.6616], ["O", "2i", 0.1599, 0.2926, 0.4309], ["O", "2i", 0.223, 0.229, 0.9102], ["O", "2i", 0.2603, 0.7511, 0.8234], ["O", "2i", 0.3549, 0.721, 0.3556]], "relaxed_in": "r²SCAN", "starting_structure": "a measured one from the Crystallography Open Database", "slab": {"atoms": 130, "thickness_A": 18.0, "surface_cell": {"a": 5.87, "b": 13.25, "gamma": 81.5}}}, "values": {"surface_energy_J_per_m2": 0.79, "ionisation_energy_eV": 7.23, "electron_affinity_eV": 5.77, "ionisation_energy_hse06_eV": 8.46, "electron_affinity_hse06_eV": 4.75, "gap_at_face_eV": 0.83, "filled_surface_states_above_valence_top_eV": 0.17, "empty_surface_states_below_conduction_bottom_eV": 0.46, "tensile_surface_stress_averaged_over_directions_N_per_m": 0.7, "outer_atoms_move_out_from_slab_middle_A": {"O": -0.33}, "moment_within_spheres_of_topmost_atoms_μB": {"Cu": 0.63}, "their_moment_within_spheres_in_the_crystal_μB": {"Cu": 0.69}}, "ground_state": {"method": "r²SCAN", "program": "dft", "energy_above_hull_meV_per_atom": 0, "magnetic_order": "antiferromagnetic"}, "notes_on_the_results": {"notes": ["Relaxing forms new Li–O bonds of 1.89 Å in place of severed ones.", "It moves Li atoms by up to 1.9 Å, so the values are of a face that has rearranged, and may no longer end as it was cut.", "Another cut of this face gives 0.8 J/m².", "The remaining notes are on the crystal's structure and ground state.", "Without a U, the gap in r²SCAN of a compound with moments on an open d shell can be several times too narrow."]}, "run_times": {"this_property": ["The learned potential PET-OMat, first guess at the structure, which DFT may not use (26 atoms): 7 s on 4 vCPUs (Intel Xeon).", "The learned potential PET-OMat, screening and relaxations of candidate slabs, 5 runs: from 12 s (at most 96 atoms) to 12 min (at most 200 atoms, 8 faces) on 16 vCPUs (AMD EPYC), summing to 28 min.", "r²SCAN relaxation in a fixed cell, 9 runs (spin-polarised, cell with vacuum): from 2.1 min (78 atoms, 6 k-points, 7 steps) to 12 min (182 atoms, 4 k-points, 9 steps) on 16 vCPUs, summing to 42 min.", "r²SCAN relaxation in a fixed cell (286 atoms, 4 k-points, spin-polarised, cell with vacuum, 7 steps): 9.8 min on 32 vCPUs (Intel Xeon).", "r²SCAN single point, 19 runs (spin-polarised): from 14 s (26 atoms, 42 k-points) to 18 min (286 atoms, 6 k-points, cell with vacuum) on 16 vCPUs, summing to 59 min.", "r²SCAN single point with band energies, 6 runs (spin-polarised): from 11 s (26 atoms, 30 k-points, bands at 1 k-point) to 35 min (286 atoms, 6 k-points, bands at 14 k-points, cell with vacuum) on 16 vCPUs (Intel Xeon), summing to 71 min.", "HSE06 single point with band energies (26 atoms, 30 k-points, bands at 6 k-points, spin-polarised): 75 s on 16 vCPUs (Intel Xeon).", "HSE06 single point, 4 runs (78 atoms, spin-polarised, cell with vacuum): from 5.4 min (4 k-points) to 14 min (6 k-points) on 16 vCPUs (Intel Xeon), summing to 33 min.", "HSE06 single point, out of memory (182 atoms, 4 k-points, spin-polarised, cell with vacuum): 2.5 min on 16 vCPUs (Intel Xeon).", "Together these used 68 vCPU-hours.", "These runs were for 5 cuts of its faces together."]}}